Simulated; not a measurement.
{"formula": "Li4Br3Cl", "space_group": "Pmn2_1", "property": "spin–orbit splittings at the band edges", "method": {"name": "r²SCAN with spin–orbit coupling", "program": "dft", "known_error": "In our tests on 11 semiconductors with no atom heavier than tellurium, r²SCAN's split-off energies were typically 5% under the measured ones (in Carrier and Wei, arXiv:cond-mat/0403409), while its gaps are usually too narrow, and its spin splittings have had only one test against measurement (Sakano et al., arXiv:1205.3005)."}, "notes": ["The bands, and so the gap, were made self-consistent with spin–orbit coupling, with no atom moved.", "The remaining notes are on the crystal's structure and ground state.", "The gap of a halide in r²SCAN is typically 25 to 35% too narrow, by our tests."], "caution": "Some of these results are doubtful; see the notes after them.", "structure": {"cell": {"a": 8.177, "b": 7.087, "c": 6.575}, "sites": [["Li", "2a", 0, 0.1496, 0], ["Li", "2a", 0, 0.829, 0.4755], ["Li", "4b", 0.2404, 0.6728, 0.0009], ["Br", "2a", 0, 0.1611, 0.6142], ["Br", "4b", 0.2492, 0.3318, 0.1149], ["Cl", "2a", 0, 0.8311, 0.1144]], "relaxed_in": "r²SCAN", "starting_structure": "a calculated one from the Alexandria database"}, "values": {"r²SCAN_gap_without_the_coupling_eV": 5.81, "r²SCAN_gap_with_the_coupling_eV": 5.67, "valence_top_at": "Γ", "conduction_bottom_at": "Γ", "valence_spin_splitting_meV": 0, "valence_spin_splitting_coefficient_α_eV_Å": "under 0.05", "conduction_spin_splitting_meV": 0, "conduction_spin_splitting_coefficient_α_eV_Å": "under 0.05"}, "ground_state": {"method": "r²SCAN", "program": "dft", "energy_above_hull_meV_per_atom": 2, "magnetic_order": "none"}, "notes_on_the_results": {"notes": ["Without the coupling, the valence edge at Γ has three levels within 46 meV. With it, the second pair of levels there lies 29 meV lower than the first, and the third 242 meV lower. The closest fit to one threefold level has a split-off energy of 225 meV. That doesn't count as a value, since without the coupling another level lies only 137 meV beyond them, and may be among those pairs.", "Without the coupling, the conduction edge isn't a threefold level that lies clear of the other bands, so it gets no split-off energy.", "Spins at the valence edge: the band's two branches lie within 1 meV of each other. Near Γ they have no splitting that is linear in k, or one with a coefficient under 0.05 eV Å. The fit gives about 0.008, which is too small to be resolved here.", "Spins at the conduction edge: the band's two branches lie within 1 meV of each other. Near Γ they have no splitting that is linear in k, or one with a coefficient under 0.05 eV Å."]}, "run_times": {"this_property": ["r²SCAN+SOC single point with band energies (16 atoms, 36 k-points, with a search for the band edges over many further k-points): 28 s on 16 vCPUs (AMD EPYC)."]}}